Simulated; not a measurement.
{"material": "amorphous Si₃₅Al₂₆Ca₂₃B₁₆ oxide", "family": "silicate glasses and oxynitrides", "design": {"base": "Si", "second": "Ca", "second_percent": 23, "third": "B", "third_percent": 16, "fourth": "Al", "fourth_percent": 26, "nitrogen": 0}, "nominal_atomic_percent": {"Al": 10.16, "B": 6.25, "Ca": 8.98, "O": 60.94, "Si": 13.67}, "method": "One cell of this glass, which learned potentials quenched from the melt and DFT then relaxed. One cell's values scatter about the glass's. Springs kept the hot anions from pairing. So fast a quench leaves more disorder than a real glass has, and the composition may really crystallise or unmix. VASP then calculated the cells in r²SCAN+rVV10 at one k-point, without spin. A cell counts as relaxed if no force is over 0.15 eV/Å. A learned potential proposes how the ions follow a strain or a field, and directions in which it slides are pinned. That can leave one cell's modulus a fifth too high. The moduli are Voigt's averages, an upper bound. Neighbours are counted within 1.32 times the cation's usual distance to its three nearest anions, and their means are over the cations. The mean bond length averages each kind of bond's median. The formation energy is from the elements' crystals and molecules, whose runs had their own cutoff and k-meshes, with no correction. The electrons' responses are plain r²SCAN's. The spectrum is of independent electrons on a finer mesh, with the empty bands raised by HSE06's shift. Tauc's line is fitted where α is 30,000 to 200,000 per cm, and no gap is given where it ends well below the cells' lowest transitions. The index is at 633 nm, from ε∞ in a finite field, with that spectrum's dispersion.", "check_against_measurements": {"summary": "Against measurements on dense films and bulk glasses of oxides and oxynitrides, this method's mean error, and its root-mean-square error in a change, were: density 1% low and 5% (45 cases); Young's modulus 18% low and 21% (29 cases); index 1% high and 3% (34 cases); dielectric constant κ 3% low and 37% (76 cases); Tauc gap 13% low and 23% (31 cases, and 1 with no value). Over amorphous materials of all sorts, they were 1% high and 2% for 50 bond lengths, and 1% high and 13% for 53 coordination numbers. No formation energy or thermal conductivity was compared.", "properties": {"density": {"bar": "met", "least_change_taken_as_resolved": "12%"}, "Young's modulus": {"bar": "missed, with an error in a change of 21% (23% among films), against a bar of 11% and 64% for predicting no change", "least_change_taken_as_resolved": "26%"}, "refractive index": {"bar": "missed, with an error in a change of 4.1% among films, against a bar of 3.5% and 19% for predicting no change", "least_change_taken_as_resolved": "7%"}, "dielectric constant κ": {"bar": "missed, with an error in a change of 37% (45% among films), against a bar of 15% and 90% for predicting no change", "least_change_taken_as_resolved": "57%"}, "Tauc gap": {"bar": "missed, with an error in a change of 23%, against a bar of 9% and 39% for predicting no change", "least_change_taken_as_resolved": "26%"}, "mean bond length": {"bar": "missed, with an error in a change of 2.7% among films, against a bar of 2% and 22% for predicting no change", "least_change_taken_as_resolved": "4%"}, "mean coordination number": {"bar": "missed, with an error in a change of 13% (15% among films), against a bar of 10% and 69% for predicting no change", "least_change_taken_as_resolved": "17%"}}}, "atoms_in_the_cell": {"Al": 10, "B": 6, "Ca": 9, "O": 61, "Si": 14}, "density_g_per_cm3": 2.601, "youngs_modulus_gpa": 61.762, "mean_coordination": 4.487, "mean_bond_length_angstrom": 1.898, "formation_energy_ev_per_atom": -3.084, "static_dielectric_constant": 6.997, "refractive_index": 1.577, "tauc_gap_ev": 6.746, "bulk_modulus_gpa": 40.353, "shear_modulus_gpa": 24.806, "electronic_dielectric_constant": 2.452, "hse06_gap_between_levels_at_gamma_ev": 5.468, "failures": [], "structure_from_the_learned_potential": {"cubic_cell_side_angstrom": 11.016, "positions_angstrom": {"Al": [[4.827, 6.74, 7.127], [3.519, 0.837, 2.39], [7.686, 3.048, 4.709], [6.775, 5.91, 2.155], [9.109, 10.172, 1.103], [1.304, 5.429, 0.357], [7.216, 8.138, 0.039], [9.419, 5.669, 0.368], [10.634, 4.914, 8.538], [6.108, 0.669, 3.567]], "B": [[0.83, 8.849, 9.519], [2.552, 9.278, 2.054], [0.767, 2.004, 4.754], [3.977, 1.794, 4.928], [1.946, 9.341, 7.285], [9.123, 4.677, 2.818]], "Ca": [[2.55, 4.316, 5.883], [6.646, 0.437, 10.353], [5.408, 8.765, 2.937], [9.314, 2.579, 10.441], [1.598, 1.434, 7.198], [4.064, 7.14, 10.908], [8.813, 0.163, 7.406], [4.72, 10.378, 6.463], [0.434, 10.043, 4.056]], "O": [[3.178, 6.852, 6.535], [2.632, 6.006, 1.57], [6.549, 10.506, 8.106], [5.135, 0.975, 4.971], [7.032, 10.159, 3.859], [5.588, 8.302, 7.189], [7.235, 2.191, 0.506], [0.451, 1.529, 10.985], [2.259, 2.79, 9.706], [6.252, 7.219, 1.142], [3.483, 2.249, 6.088], [1.276, 4.488, 7.981], [8.572, 5.756, 2.108], [7.718, 1.473, 3.831], [2.207, 7.065, 4.078], [8.649, 7.14, 10.408], [1.295, 8.63, 2.123], [1.07, 10.145, 10.171], [6.11, 6.359, 3.683], [7.484, 9.716, 0.71], [2.694, 10.45, 7.384], [9.303, 10.62, 5.288], [9.438, 10.783, 2.704], [9.383, 3.748, 8.274], [6.149, 4.406, 1.636], [5.18, 6.106, 8.757], [8.11, 8.407, 8.156], [3.891, 4.048, 8.161], [3.025, 1.51, 0.868], [0.776, 3.041, 5.6], [10.127, 4.051, 2.063], [2.493, 10.459, 2.74], [5.167, 0.274, 2.2], [3.844, 5.067, 3.907], [1.398, 3.621, 1.122], [8.126, 2.497, 6.302], [6.677, 4.03, 7.876], [3.627, 8.73, 1.472], [1.153, 7.819, 10.568], [6.036, 8.533, 9.809], [11.004, 6.385, 1.218], [8.127, 4.508, 10.883], [9.484, 0.147, 10.716], [4.092, 8.776, 4.85], [10.785, 4.89, 10.344], [0.953, 0.741, 5.173], [8.745, 4.239, 3.996], [3.415, 1.997, 3.696], [0.528, 2.182, 3.333], [5.341, 5.514, 6.049], [1.631, 8.855, 5.944], [5.566, 3.862, 10.207], [6.107, 3.698, 4.397], [1.559, 8.571, 8.332], [10.385, 8.855, 9.213], [10.002, 8.72, 1.071], [7.845, 1.803, 8.817], [1.332, 4.744, 3.465], [9.981, 6.457, 8.152], [2.578, 5.375, 10.132], [10.748, 0.815, 8.513]], "Si": [[0.592, 3.59, 2.613], [6.753, 3.704, 0.334], [5.413, 5.137, 4.509], [10.963, 0.261, 9.998], [5.397, 4.496, 8.73], [9.343, 7.672, 8.935], [8.468, 10.952, 3.992], [2.572, 5.78, 3.154], [7.986, 3.058, 7.811], [6.558, 8.911, 8.317], [0.366, 7.974, 0.98], [1.863, 2.282, 0.175], [2.84, 7.903, 5.338], [2.512, 4.24, 9.003]]}}, "structure_relaxed_by_dft": {"cubic_cell_side_angstrom": 10.964, "positions_angstrom": {"Al": [[4.821, 6.693, 7.114], [3.527, 0.9, 2.315], [7.679, 3.035, 4.717], [6.713, 5.887, 2.135], [9.043, 10.131, 1.137], [1.302, 5.585, 0.265], [7.18, 8.124, 0.041], [9.363, 5.632, 0.378], [10.575, 4.906, 8.468], [6.093, 0.702, 3.534]], "B": [[0.858, 8.707, 9.521], [2.534, 9.288, 2.004], [0.731, 1.977, 4.672], [3.935, 1.852, 4.856], [1.963, 9.257, 7.315], [9.069, 4.64, 2.795]], "Ca": [[2.409, 4.341, 5.778], [6.453, 0.475, 10.371], [5.373, 8.74, 2.904], [9.293, 2.517, 10.464], [1.554, 1.423, 7.132], [4.08, 7.132, 10.826], [8.775, 0.089, 7.473], [4.684, 10.363, 6.402], [0.434, 9.935, 4.062]], "O": [[3.176, 6.788, 6.511], [2.632, 6.024, 1.539], [6.446, 10.501, 8.08], [5.083, 1.007, 4.916], [6.973, 10.119, 3.887], [5.544, 8.274, 7.15], [7.223, 2.152, 0.585], [0.524, 1.482, 10.936], [2.218, 2.803, 9.573], [6.207, 7.201, 1.128], [3.413, 2.299, 6.011], [1.274, 4.532, 7.891], [8.503, 5.724, 2.098], [7.711, 1.465, 3.835], [2.142, 7.008, 4.083], [8.58, 7.1, 10.344], [1.275, 8.625, 2.136], [1.083, 9.978, 10.229], [6.075, 6.35, 3.663], [7.417, 9.706, 0.715], [2.677, 10.391, 7.391], [9.249, 10.541, 5.341], [9.398, 10.688, 2.751], [9.413, 3.648, 8.272], [6.071, 4.395, 1.608], [5.21, 6.072, 8.747], [8.07, 8.461, 8.139], [3.908, 4.044, 8.082], [3.114, 1.586, 0.775], [0.685, 3.006, 5.535], [10.041, 4.002, 1.99], [2.471, 10.492, 2.65], [5.169, 0.303, 2.154], [3.827, 5.067, 3.894], [1.392, 3.637, 1.047], [8.103, 2.45, 6.299], [6.718, 4.023, 7.863], [3.603, 8.72, 1.431], [1.119, 7.635, 10.598], [5.983, 8.508, 9.772], [10.923, 6.327, 1.32], [8.087, 4.461, 10.823], [9.495, 0.116, 10.702], [4.027, 8.747, 4.804], [10.745, 4.989, 10.26], [0.973, 0.72, 5.093], [8.748, 4.211, 3.994], [3.411, 2.072, 3.607], [0.519, 2.163, 3.247], [5.382, 5.5, 6.036], [1.603, 8.778, 5.979], [5.546, 3.744, 10.14], [6.105, 3.684, 4.367], [1.658, 8.452, 8.378], [10.385, 8.726, 9.159], [9.888, 8.644, 1.1], [7.821, 1.764, 8.838], [1.327, 4.703, 3.408], [9.819, 6.393, 8.023], [2.611, 5.381, 10.039], [10.77, 0.696, 8.487]], "Si": [[0.584, 3.573, 2.521], [6.719, 3.655, 0.345], [5.398, 5.119, 4.497], [0.012, 0.194, 9.993], [5.409, 4.455, 8.689], [9.269, 7.614, 8.869], [8.427, 10.884, 4.037], [2.556, 5.762, 3.116], [7.991, 3.004, 7.813], [6.49, 8.908, 8.284], [0.312, 7.913, 1.062], [1.896, 2.319, 0.123], [2.808, 7.845, 5.327], [2.52, 4.26, 8.901]]}}, "run_times": ["melt and quench on the learned potential PET-MAD-S 1.6 (with VASP's single points, to correct its pressure), 6 runs (97 to 102 atoms): 5,633 to 8,562 s each on 4 vCPUs (AMD EPYC).", "r²SCAN+rVV10 relaxation in VASP, 6 runs (97 to 102 atoms): 373 to 1,084 s each on 16 vCPUs (AMD EPYC, Intel Xeon).", "r²SCAN response to a field in VASP, 4 runs (97 to 100 atoms): 844 to 1,570 s each on 16 vCPUs (Intel Xeon).", "r²SCAN response to a field in VASP (again, by damped steps, as the Born charges had missed their sum rule), 2 runs (97 to 100 atoms): 1,773 to 2,065 s each on 16 vCPUs (AMD EPYC).", "r²SCAN+rVV10 force constants in VASP, 4 runs (97 to 100 atoms): 592 to 846 s each on 16 vCPUs (AMD EPYC, Intel Xeon).", "r²SCAN+rVV10 elastic constants in VASP, 6 runs (97 to 102 atoms): 744 to 1,489 s each on 16 vCPUs (AMD EPYC, Intel Xeon).", "HSE06 levels in VASP, 4 runs (97 to 100 atoms): 164 to 469 s each on 16 vCPUs (AMD EPYC).", "r²SCAN optical spectrum in VASP, 4 runs (97 to 100 atoms): 510 to 711 s each on 16 vCPUs (AMD EPYC, Intel Xeon)."]}